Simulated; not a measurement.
{"material": "amorphous Y₀.₈Si₀.₂O₁.₆ on 4H-SiC", "family": "amorphous insulators on GaN and silicon carbide", "design": {"channel": "4H-SiC", "host": "Y", "guest": "Si", "share": 0.2, "nitrogen": 0}, "what": "one cell of amorphous Y₀.₈Si₀.₂O₁.₆", "formula": "Y32O64Si8", "method": "Quenched from the melt with the learned potential PET-MAD, which also gave the vibrations, and relaxed with its cell in r²SCAN (our DFT code). The gap with vibrations is from one snapshot, so its difference from the gap at rest is noisy. A gap is at Γ. It passes over one filled level for every 20 anions, and up to as many empty ones that are spread over fewer than ten atoms. The optical permittivity is from r²SCAN in VASP.", "check_against_measurements": {"summary": "Barriers for holes were compared with 18 photoemission values from three groups, mostly of simple oxides on GaN. A change of insulator within one group's values was 0.63 eV off, against 1.03 eV for predicting no change, but among the metal oxides alone it was hardly better than predicting no change. Barriers for electrons failed the same check (1.6 eV off, no better than no change), and oxynitrides, the interface's own dipole and the other properties are unchecked.", "properties": {"barrier for holes": {"bar": "missed, with an error in a change of 0.63 eV, where 0.5 was allowed and predicting no change gives 1.03", "least_change_taken_as_resolved": "0.65 eV"}}, "failed": {"barrier for electrons": "an error in a change of 1.63 eV, against a bar of 0.50 and 1.60 for predicting no change"}}, "known_limit": "Against 12 measured cases on GaN and SiC, ten of this method's conduction edges were within about 0.8 eV, as often high as low. MgO's was about 3 eV too low, and that of an oxide of Al and Ti 1.5 eV too high. So a change in the barrier for electrons between insulators was no better than predicting none.", "caveats": ["By our own rule, a cell is partly crystallised if its cations' strongest Bragg peak is over half a perfect crystal's. Glassy ones have 0.15 to 0.4 of it, and some lie between.", "The hybrid's gaps of these glasses can miss those of real films by about 2 eV either way. Silica's is 9.9 eV against a measured 8.9 (Afanas'ev and Stesmans, 2000), and MgO's barriers on GaN are 2.3 eV for holes and 0.1 for electrons, against a measured 1.2 and 2.8 (Supardan and colleagues, 2019)."], "quench_ps": 13.8, "partly_crystallised": false, "density_g_cm3": 4.629, "optical_permittivity_zz": 3.492, "gap_ev": {"r2scan": 4.348, "hse06": 5.364, "dielectric_dependent_pbe0": 6.437, "dielectric_dependent_pbe0_with_vibrations": 6.281}, "cations": {"Si": {"anions_around": 4.0, "median_bond_angstrom": 1.633}, "Y": {"anions_around": 6.531, "median_bond_angstrom": 2.312}}, "largest_force_left_ev_angstrom": 0.018, "structure_from_learned_potential": {"lattice_angstrom": [[11.394, 0.0, 0.0], [0.0, 11.394, 0.0], [0.0, 0.0, 11.394]], "sites_fractional": [["O", 0.2108, 0.9716, 0.7495], ["O", 0.2916, 0.5149, 0.1974], ["Y", 0.3227, 0.4423, 0.7264], ["O", 0.53, 0.0716, 0.174], ["Si", 0.2157, 0.8787, 0.2659], ["Y", 0.6125, 0.9365, 0.7317], ["O", 0.1678, 0.4013, 0.8176], ["O", 0.4339, 0.8891, 0.8361], ["Y", 0.0524, 0.9637, 0.869], ["O", 0.5363, 0.2407, 0.5401], ["O", 0.9024, 0.6728, 0.1705], ["Y", 0.7112, 0.273, 0.4267], ["Y", 0.6801, 0.1469, 0.9981], ["O", 0.0891, 0.1425, 0.5117], ["O", 0.5096, 0.4989, 0.1101], ["Y", 0.8486, 0.7529, 0.7229], ["Y", 0.0472, 0.7328, 0.0636], ["O", 0.9645, 0.9077, 0.7163], ["Y", 0.469, 0.9535, 0.0117], ["O", 0.5576, 0.0819, 0.8614], ["Y", 0.7509, 0.5559, 0.2472], ["Y", 0.1039, 0.9582, 0.5813], ["Si", 0.5412, 0.1329, 0.2996], ["Si", 0.5998, 0.4277, 0.028], ["O", 0.6655, 0.7074, 0.1664], ["Y", 0.7968, 0.9878, 0.4908], ["O", 0.6857, 0.7771, 0.8361], ["O", 0.4355, 0.0913, 0.3914], ["Y", 0.6466, 0.6855, 0.501], ["O", 0.0215, 0.3633, 0.465], ["O", 0.4087, 0.2758, 0.7731], ["Y", 0.9407, 0.7598, 0.3467], ["O", 0.5439, 0.2756, 0.2975], ["Si", 0.1799, 0.4726, 0.1153], ["O", 0.2848, 0.1699, 0.1944], ["O", 0.2292, 0.3529, 0.0553], ["Y", 0.4543, 0.6541, 0.2243], ["Si", 0.4491, 0.1275, 0.5334], ["O", 0.8712, 0.177, 0.4836], ["O", 0.0995, 0.0947, 0.058], ["O", 0.7364, 0.6, 0.6606], ["Si", 0.9983, 0.225, 0.4383], ["Y", 0.3665, 0.0891, 0.7784], ["O", 0.3127, 0.3393, 0.3716], ["Y", 0.878, 0.4897, 0.5679], ["O", 0.5511, 0.2936, 0.0359], ["O", 0.1389, 0.5696, 0.022], ["Y", 0.1011, 0.2675, 0.9241], ["O", 0.8375, 0.1619, 0.1133], ["O", 0.1302, 0.7699, 0.888], ["O", 0.0092, 0.1446, 0.8126], ["O", 0.3159, 0.1558, 0.5698], ["Y", 0.5555, 0.6261, 0.7659], ["Y", 0.8191, 0.4499, 0.8929], ["O", 0.7358, 0.4378, 0.0782], ["O", 0.9348, 0.8908, 0.0182], ["O", 0.2878, 0.7604, 0.2843], ["O", 0.6122, 0.4724, 0.8898], ["O", 0.2016, 0.7691, 0.5968], ["Y", 0.2396, 0.158, 0.3857], ["O", 0.1969, 0.5321, 0.5967], ["O", 0.492, 0.7409, 0.6221], ["O", 0.896, 0.6429, 0.9019], ["Y", 0.6263, 0.8883, 0.233], ["Y", 0.59, 0.3054, 0.7288], ["O", 0.9638, 0.8996, 0.474], ["O", 0.365, 0.6074, 0.8092], ["O", 0.6589, 0.0846, 0.3663], ["O", 0.8143, 0.3817, 0.3157], ["O", 0.7482, 0.3487, 0.5964], ["Y", 0.187, 0.4863, 0.3793], ["O", 0.4831, 0.0187, 0.6156], ["Y", 0.9373, 0.0156, 0.1721], ["Si", 0.1221, 0.6505, 0.5719], ["O", 0.0812, 0.6462, 0.4359], ["Y", 0.8662, 0.2114, 0.7047], ["O", 0.3613, 0.5866, 0.4224], ["Y", 0.4685, 0.4306, 0.4549], ["O", 0.2642, 0.9509, 0.1491], ["O", 0.9318, 0.4233, 0.7423], ["O", 0.0807, 0.4451, 0.2157], ["Y", 0.0663, 0.5561, 0.834], ["O", 0.2236, 0.951, 0.3905], ["O", 0.968, 0.3795, 0.9921], ["Y", 0.9244, 0.3237, 0.1741], ["O", 0.5335, 0.7876, 0.373], ["O", 0.4695, 0.8139, 0.1266], ["O", 0.6748, 0.9449, 0.0436], ["O", 0.8188, 0.6302, 0.4211], ["Y", 0.2897, 0.7833, 0.7831], ["O", 0.5055, 0.4686, 0.6434], ["O", 0.595, 0.5355, 0.3658], ["Si", 0.2374, 0.082, 0.0942], ["O", 0.7388, 0.0756, 0.6609], ["O", 0.0053, 0.6442, 0.6554], ["Y", 0.3928, 0.3355, 0.1629], ["O", 0.7277, 0.8405, 0.5877], ["O", 0.0787, 0.8537, 0.2266], ["O", 0.0211, 0.1889, 0.2997], ["Y", 0.7681, 0.7748, 0.0158], ["O", 0.7471, 0.266, 0.8496], ["O", 0.8167, 0.9102, 0.2869], ["Y", 0.369, 0.7718, 0.4718], ["O", 0.3123, 0.0889, 0.9732]]}, "structure_after_r2scan": {"lattice_angstrom": [[11.654, -0.282, -0.107], [-0.282, 11.219, 0.098], [-0.107, 0.098, 11.24]], "sites_fractional": [["O", 0.204, 0.9744, 0.7526], ["O", 0.302, 0.5234, 0.1921], ["Y", 0.3249, 0.4445, 0.7473], ["O", 0.5363, 0.0717, 0.1662], ["Si", 0.2156, 0.8664, 0.2634], ["Y", 0.609, 0.9336, 0.7188], ["O", 0.1625, 0.387, 0.8148], ["O", 0.4256, 0.8875, 0.8296], ["Y", 0.05, 0.9635, 0.8647], ["O", 0.5293, 0.2277, 0.5446], ["O", 0.8886, 0.6604, 0.1689], ["Y", 0.7092, 0.2631, 0.4376], ["Y", 0.6817, 0.1495, 0.0016], ["O", 0.0949, 0.1527, 0.5059], ["O", 0.5288, 0.4964, 0.1226], ["Y", 0.8486, 0.757, 0.7263], ["Y", 0.0304, 0.7159, 0.0509], ["O", 0.9589, 0.9232, 0.7026], ["Y", 0.4732, 0.9517, 0.0043], ["O", 0.5604, 0.088, 0.8471], ["Y", 0.7336, 0.5518, 0.2504], ["Y", 0.1106, 0.9667, 0.5762], ["Si", 0.5419, 0.1298, 0.2949], ["Si", 0.6059, 0.423, 0.0341], ["O", 0.6628, 0.7125, 0.173], ["Y", 0.814, 0.9858, 0.491], ["O", 0.6856, 0.7817, 0.8368], ["O", 0.4325, 0.0841, 0.3793], ["Y", 0.6464, 0.6829, 0.505], ["O", 0.0351, 0.3765, 0.4596], ["O", 0.4022, 0.2734, 0.7756], ["Y", 0.9424, 0.7551, 0.3423], ["O", 0.5477, 0.2742, 0.2993], ["Si", 0.1904, 0.4811, 0.1073], ["O", 0.2922, 0.1637, 0.1864], ["O", 0.2325, 0.357, 0.055], ["Y", 0.4595, 0.6578, 0.2267], ["Si", 0.443, 0.1107, 0.5241], ["O", 0.8803, 0.1874, 0.4885], ["O", 0.1104, 0.084, 0.0524], ["O", 0.7391, 0.5983, 0.6655], ["Si", 0.0049, 0.236, 0.4361], ["Y", 0.3632, 0.0826, 0.7739], ["O", 0.3139, 0.3414, 0.3616], ["Y", 0.8705, 0.4945, 0.5592], ["O", 0.5482, 0.2893, 0.0349], ["O", 0.1518, 0.5759, 0.0081], ["Y", 0.0892, 0.2662, 0.9372], ["O", 0.847, 0.1695, 0.1081], ["O", 0.117, 0.7693, 0.8778], ["O", 0.9932, 0.1454, 0.8248], ["O", 0.3137, 0.1366, 0.5602], ["Y", 0.5592, 0.6262, 0.7751], ["Y", 0.8164, 0.4551, 0.8884], ["O", 0.7411, 0.4272, 0.0829], ["O", 0.9326, 0.8889, 0.0167], ["O", 0.2941, 0.7575, 0.2995], ["O", 0.6185, 0.475, 0.8971], ["O", 0.2017, 0.7879, 0.5901], ["Y", 0.2368, 0.1572, 0.3748], ["O", 0.1908, 0.5758, 0.6643], ["O", 0.5063, 0.7418, 0.6269], ["O", 0.8942, 0.6453, 0.9023], ["Y", 0.6319, 0.8946, 0.2357], ["Y", 0.5842, 0.2953, 0.7361], ["O", 0.9724, 0.8979, 0.4654], ["O", 0.3803, 0.6095, 0.8306], ["O", 0.6555, 0.0769, 0.3643], ["O", 0.8124, 0.3868, 0.3311], ["O", 0.7385, 0.35, 0.6008], ["Y", 0.1919, 0.4941, 0.3725], ["O", 0.4698, 0.992, 0.5986], ["Y", 0.9424, 0.0222, 0.1657], ["Si", 0.1169, 0.666, 0.5814], ["O", 0.0849, 0.6374, 0.444], ["Y", 0.8612, 0.2143, 0.7087], ["O", 0.3516, 0.5775, 0.4565], ["Y", 0.4635, 0.4239, 0.467], ["O", 0.2663, 0.937, 0.1434], ["O", 0.9271, 0.4222, 0.7362], ["O", 0.0884, 0.459, 0.2054], ["Y", 0.0644, 0.544, 0.8204], ["O", 0.2102, 0.9562, 0.3758], ["O", 0.9674, 0.3928, 0.9887], ["Y", 0.9182, 0.3433, 0.1773], ["O", 0.5346, 0.7864, 0.3755], ["O", 0.4736, 0.8145, 0.126], ["O", 0.6774, 0.9492, 0.0416], ["O", 0.8113, 0.6326, 0.4207], ["Y", 0.2801, 0.771, 0.7887], ["O", 0.5031, 0.4656, 0.6546], ["O", 0.5828, 0.537, 0.3734], ["Si", 0.2462, 0.07, 0.0873], ["O", 0.7317, 0.0796, 0.6465], ["O", 0.9928, 0.6562, 0.648], ["Y", 0.3941, 0.3381, 0.165], ["O", 0.7321, 0.8414, 0.586], ["O", 0.0847, 0.8248, 0.2187], ["O", 0.0181, 0.2006, 0.2944], ["Y", 0.7645, 0.7789, 0.0197], ["O", 0.7452, 0.2671, 0.8514], ["O", 0.8237, 0.9131, 0.2821], ["Y", 0.3794, 0.7762, 0.4834], ["O", 0.3223, 0.079, 0.9694]]}, "run_times": ["r²SCAN and HSE06 on the channel's crystal in our DFT code (8 atoms): 8 s on 16 vCPUs (Intel Xeon).", "melt, quench and vibrations of the glass with PET-MAD, 6 runs (104 atoms): 2,905 to 3,006 s each on 4 vCPUs (AMD EPYC).", "r²SCAN relaxation of the glass in our DFT code, 6 runs (104 atoms): 149 to 583 s each on 16 vCPUs (AMD EPYC, Intel Xeon).", "levels of the glass in our DFT code, once with HSE06 and twice with dielectric-dependent PBE0, 6 runs (104 atoms): 224 to 432 s each on 16 vCPUs (AMD EPYC, Intel Xeon).", "melt and quench of the insulator on the channel with PET-MAD, 10 runs (271 atoms): 618 to 1,566 s each on 16 vCPUs (AMD EPYC, Intel Xeon).", "r²SCAN relaxation of the stack in our DFT code, 10 runs (367 atoms): 210 to 615 s each on 16 vCPUs (AMD EPYC, Intel Xeon)."]}